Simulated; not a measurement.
{"formula": "Ta2C", "space_group": "P-3m1", "property": "phonon-limited electrical resistivity", "method": {"name": "Harmonic phonons and their coupling to the electrons by linear response in PBEsol, with spin–orbit coupling, and then the Boltzmann equation, whose result our own script scales to the converged plasma energy", "program": "dft", "known_error": "In our tests on 16 heavy metals it gave 0.6 to 1.3 times the measured resistivities, and typically 0.85 times."}, "notes": ["The mesh of phonons stands for a supercell 12 Å wide. The electrons' smearing of 0.4 eV, with which the phonons were calculated, can hide a weak charge-density wave.", "The resistivity that is given without an axis is the inverse of the conductivity's mean over directions, the mean free path is a mean too, and the plasma energy a root mean square.", "In our tests on 19 superconductors, which were without spin–orbit coupling, λ in PBEsol missed the value inferred from experiment by a factor of 1.4 on average.", "It's in PBEsol since the DFT code's linear response in r²SCAN doesn't take spin–orbit coupling."], "caution": "Some of these results are doubtful; see the notes after them.", "structure": {"cell": {"a": 3.11, "c": 4.943}, "sites": [["Ta", "2d", "1/3", "2/3", 0.2534], ["C", "1a", 0, 0, 0]], "relaxed_in": "r²SCAN", "starting_structure": "a measured one from the Crystallography Open Database"}, "values": {"resistivity_300K_microohm_cm": 28, "resistivity_by_axis_300K_microohm_cm": {"a": 31, "c": 23}, "resistivity_rise_300K_percent_per_K": 0.41, "resistivity_77K_microohm_cm": 3.7, "resistivity_of_8nm_wire_along_best_of_three_axes_300K_microohm_cm": 60, "current_weighted_mean_free_path_300K_nm": 15, "drude_lifetime_300K_fs": 27, "electronic_thermal_conductivity_by_wiedemann_franz_300K_W_per_m_K": 26, "plasma_energy_eV": 2.5, "plasma_energy_by_axis_eV": {"a": 2.4, "c": 2.8}, "root_mean_square_fermi_speed_1e6_m_per_s": 0.4, "states_of_both_spins_at_fermi_level_per_eV_per_atom": 0.21, "electron_phonon_coupling_lambda": 0.16, "transport_electron_phonon_coupling": 0.17, "phonon_energy_below_which_half_of_the_transport_coupling_lies_meV": 19, "phonon_energy_below_which_half_of_the_resistivity_at_77K_lies_meV": 17}, "measured": ["Measured: resistivity 49 μΩ cm (293 K)."], "ground_state": {"method": "r²SCAN", "program": "dft", "energy_above_hull_meV_per_atom": 0, "magnetic_order": "none"}, "notes_on_the_results": {"notes": ["A separate calculation in r²SCAN, without spin–orbit coupling, gave 14 μΩ cm at 300 K, so either value may be well off.", "The values aren't for the structure given, but for the one to which it relaxes again in PBEsol without spin–orbit coupling, where its volume is 1.4% smaller.", "In μΩ cm, the resistivity is 1207 times the transport coupling, λ_tr, over the square of the plasma energy in eV, times 0.86 for how fully 300 K excites the phonons, and times 1.00 for the rest: the current favours the states that scatter least, and the bands change within kT of the Fermi level. The rise with temperature and the value at 77 K are by Ziman's formula, which at 77 K lay 10 to 80% above the full Boltzmann equation in our tests.", "The wire is a square one along c, the best of three directions at right angles, whose walls scatter every electron diffusely. Wires in other directions may differ: in our two tests on cubic metals, they gave up to 7% more in NiAl, and about twice as much in ReO₃.", "The mean free path isn't scaled to the converged plasma energy, and its convergence with the mesh for the Fermi surface wasn't checked. With an eighth of the points on the mesh for the Fermi surface, the resistivity comes out 9% lower, and changes by up to 9% along single directions, and the wire's differs by 4%. That is usually mostly the coarser mesh's own error, and no error bar. The density of states on the mesh for the Fermi surface is 3% below the converged one, so λ is probably about as much too low. The phonons' own mesh wasn't refined. The phonons were calculated directly at only some of the wavevectors that would double the primitive cell, so an instability there could be missed. They are only interpolated at q = (0, 0, 0.5) and q = (0.5, 0, 0.5) in the reciprocal axes of the cell that is given.", "The remaining notes are on the crystal's structure and ground state.", "Learned potentials relaxed some other structures of this formula and put them higher, and DFT didn't calculate them, so one may still be lower."]}, "run_times": {"this_property": ["PBEsol single point (3 atoms, 288 k-points): 3 s on 4 vCPUs (AMD EPYC).", "PBEsol relaxation (3 atoms, 1,125 k-points, 6 steps): 6 s on 4 vCPUs (AMD EPYC).", "PBEsol relaxation (3 atoms, 6,174 k-points, 5 steps): 6 s on 16 vCPUs (AMD EPYC).", "PBEsol+SOC DFPT electron–phonon coupling with its ground state, Boltzmann resistivity and Eliashberg equations (3 atoms, 972 k-points, 36-point q-mesh, 18,432-point fine k- and q-mesh): 42 min on 60 vCPUs (Intel Xeon).", "Together these used 42 vCPU-hours."]}}